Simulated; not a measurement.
{"formula": "BaClF", "space_group": "P4/nmm", "property": "band gap", "method": {"name": "HSE06, without phonons or spin–orbit coupling, but for the values that name the coupling", "program": "dft"}, "values": {"band_gap_eV": 6.83, "gap_type": "direct", "valence_top_at": "Γ", "conduction_bottom_at": "Γ", "least_direct_gap_eV": 6.83, "band_gap_with_spin_orbit_eV": 6.79}, "structure": {"origin_choice": 2, "cell": {"a": 4.405, "c": 7.239}, "sites": [["Ba", "2c", 0.25, 0.25, 0.2039], ["Cl", "2c", 0.25, 0.25, 0.6495], ["F", "2a", 0.75, 0.25, 0]], "relaxed_in": "r²SCAN", "starting_structure": "a calculated one from the Open Quantum Materials Database"}, "ground_state": {"method": "r²SCAN", "program": "dft", "energy_above_hull_meV_per_atom": 0, "band_gap_eV": 5.95, "magnetic_order": "none"}, "notes_on_the_results": {"notes": ["The gap with spin–orbit coupling is HSE06's, less the 0.04 eV that the coupling takes from the gap in r²SCAN on this structure.", "The remaining notes are on the crystal's structure and ground state.", "The crystal's relaxation began in space group P2_1/m with 6 atoms in the primitive cell, and ended within 0.03 Å of the higher symmetry of space group P4/nmm."], "on_the_method": {"known_error": "In our tests on 19 halides to which it gave over 6 eV, HSE06 was 2 eV narrower than the measured gap on average."}}, "run_times": {"this_property": ["HSE06 single point with band energies (6 atoms, 75 k-points, bands at 5 k-points): 13 s on 16 vCPUs (Intel Xeon).", "r²SCAN+SOC single point with band energies (6 atoms, 64 k-points, with a search for the band edges over many further k-points): 6 s on 16 vCPUs (Intel Xeon).", "Together these used 5.1 vCPU-minutes.", "Of these, the runs added for a study of the band edges with spin–orbit coupling (methods run: r²SCAN+SOC) used 96 vCPU-seconds.", "A calculation may also rest on runs that weren't added for it."]}}